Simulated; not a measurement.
{"series": "Capture at the levels of C_N–Y_Al in wurtzite AlN", "what_changes": "the charge", "about": "These values are gathered from the members' own records, and the series may have further members that aren't given here. A pair of members is compared in the methods that have both. The methods disagree on it if two put it in opposite orders, each by more than any stated margin, and it's otherwise too close to tell if one is within that margin. Signs are counted likewise. A percentage is null where the mean size is within the margin. Agreement between methods doesn't show that they're right.", "quantities": [{"quantity": "the level above the valence band, in eV", "methods_and_checks": ["DFT, in supercells of 120 to 224 sites, with the screened hybrid HSE06, r²SCAN with 1/ε∞ of exact exchange (DD-r²SCAN), the middle-range hybrid HISS and plain r²SCAN. Each has its own band edges and its own curves, along the line between the two charges' minima. A small v is a vacancy. HSE06's levels passed their lab check, missing 55 measured ones, mostly in Si, Ge and GaN, by 0.13 eV on average (10% of the gap), while HISS's and r²SCAN's failed it. HSE06's differences within a host missed by 0.14 eV, nearly their own mean size, its only three in oxides were about 0.4 eV too shallow, and no gate oxide or silicon nitride was checked."], "members": [{"member": "(+3/+2)", "note": "+2 is never the stable charge. Its own record has further notes. In C_N–Y_Al(+3), C has left its site.", "HSE06": 0.72, "DD-r²SCAN": 1.08, "HISS": 1.11, "r²SCAN": 0.09}, {"member": "(+2/+1)", "note": "+2 is never the stable charge. +1 is never the stable charge. Its own record has further notes. It's outside the gap in r²SCAN.", "HSE06": 0.58, "DD-r²SCAN": 1.02, "HISS": 1.04}, {"member": "(+1/0)", "note": "+1 is never the stable charge. Its own record has further notes.", "HSE06": 0.54, "DD-r²SCAN": 0.83, "HISS": 0.77}, {"member": "(0/-1)", "note": "Its own record has further notes.", "HSE06": 2.47, "DD-r²SCAN": 3.07, "HISS": 3.02, "r²SCAN": 1.99}]}, {"quantity": "the mean of the two charges' relaxation energies, in eV", "methods_and_checks": ["DFT, in supercells of 120 to 224 sites, with the screened hybrid HSE06, r²SCAN with 1/ε∞ of exact exchange (DD-r²SCAN), the middle-range hybrid HISS and plain r²SCAN. Each has its own band edges and its own curves, along the line between the two charges' minima. A small v is a vacancy. These missed their lab check: 20 in HSE06, mostly in GaN, were too large by 0.17 eV on average (53% of their mean), as an offset and not a factor, though changes within a host were good to 28%."], "members": [{"member": "(+3/+2)", "note": "+2 is never the stable charge. Its own record has further notes. In C_N–Y_Al(+3), C has left its site.", "HSE06": 1.09, "DD-r²SCAN": 1.17, "HISS": 1.22, "r²SCAN": 0.97}, {"member": "(+2/+1)", "note": "+2 is never the stable charge. +1 is never the stable charge. Its own record has further notes. HSE06's, DD-r²SCAN's and r²SCAN's rest on an extended curve.", "HSE06": 1.28, "DD-r²SCAN": 1.37, "HISS": 1.51}, {"member": "(+1/0)", "note": "+1 is never the stable charge. Its own record has further notes.", "HSE06": 0.65, "DD-r²SCAN": 0.68, "HISS": 0.72, "r²SCAN": 0.56}, {"member": "(0/-1)", "note": "Its own record has further notes.", "HSE06": 0.75, "DD-r²SCAN": 0.78, "HISS": 0.8, "r²SCAN": 0.73}]}, {"quantity": "the classical barrier to capturing a hole, in eV, where the level is in the gap and the curves give one under 2.5", "methods_and_checks": ["DFT, in supercells of 120 to 224 sites, with the screened hybrid HSE06, r²SCAN with 1/ε∞ of exact exchange (DD-r²SCAN), the middle-range hybrid HISS and plain r²SCAN. Each has its own band edges and its own curves, along the line between the two charges' minima. A small v is a vacancy. These missed their lab check: half of 16 in HSE06 were 0.12 to 2.3 eV where the measured activation energy is under 0.09, so a high one doesn't show that the real capture is slow."], "members": [{"member": "(+3/+2)", "note": "+2 is never the stable charge. Its own record has further notes. In C_N–Y_Al(+3), C has left its site.", "HSE06": 0.04, "DD-r²SCAN": 0.0, "HISS": 0.01}, {"member": "(+2/+1)", "note": "+2 is never the stable charge. +1 is never the stable charge. Its own record has further notes. DD-r²SCAN's rests on an extended curve."}, {"member": "(+1/0)", "note": "+1 is never the stable charge. Its own record has further notes.", "HSE06": 0.0, "DD-r²SCAN": 0.01, "HISS": 0.0}, {"member": "(0/-1)", "note": "Its own record has further notes. HSE06's and r²SCAN's rest on an extended curve."}]}]}